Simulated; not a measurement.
{"material": "amorphous SiO₂/largely crystalline HfO₂ with an oxide layer of 50% Ho and 50% W", "family": "dipole layers between amorphous silica and largely crystalline hafnia", "design": {"dopant": "W", "codopant": "Ho", "share": 50}, "added_cations_1e14_per_cm2": {"Ho": 3.63, "W": 3.63}, "method": "Learned potentials made this structure. NEP89 quenched the two films, and PET-MAD relaxed them, and then, with every mass set to 25 u, melted the middle of the stack at 5000 K, held it at 3200 K for 4.5 ps, cooled it to 1400 K in 9 ps and then to 100 K, and relaxed it. r²SCAN in our DFT code at 500 eV (PAW, Γ point, dipole correction) then relaxed it for up to 12 steps, towards 0.12 eV/Å. Atoms tagged 0 stayed where the potentials put them, and those tagged 2 moved as one body. The undoped stacks' and crystalline oxides' values were calculated beforehand in our DFT code, with the same PAW files. A threshold shift is the vacuum step of a blank, which is the same stack with a layer of HfO₂, less this stack's. The learned potential is poor for open 4f shells, so it melted Y in place of Ho, and only the DFT relaxation tells the two apart. There Ho is trivalent, with its 4f electrons held in the core, so their levels are left out of the gap.", "check_against_measurements": "This method missed its check: for six elements, differences between mean shifts were 0.32 V off, where 0.25 was allowed and predicting no change gives 0.44. That supports a large change's direction, and not its size. The other quantities are unchecked. No measured shift was compared for Ho. No measured shift was compared for W.", "limits": "There is no silicon channel, gate metal or fixed charge, and the layer was put at the interface by hand. The potentials have no explicit long-range electrostatics. PET-MAD's energies favour large dipoles more than r²SCAN's do, so it probably exaggerates differences between layers. The slab's free faces can set its gap. The melt's height is fixed by an assumed volume for each oxide, which the added thickness mostly repeats.", "note": "This is one small glass. Its step scatters from glass to glass by 0.6 to 1.2 V, depending on the layer, so only the mean of many is a prediction. A state's shares are as our DFT code divides it among the atoms, and another division would give other shares.", "caution": "Some of these results are doubtful; see the notes after them.", "zero_of_the_shifts": "The blank only adds HfO₂ to HfO₂, which should shift nothing, yet its vacuum step lies 0.26 ± 0.05 V from that of the stack with no layer, for an unknown cause. So the zero of these shifts is unsure by about that much, and those from the blank were mostly more negative than the measured ones. This layer's mean shift is negative from the blank and positive from the stack with no layer, so the calculation doesn't show which way it moves a threshold.", "threshold_shift_of_all_cells_V": {"mean": -0.226, "standard_error": 0.082, "cells": 126, "mean_from_the_stack_with_no_layer": 0.037}, "r2SCAN": {"vacuum_step_hafnia_less_silica_eV": -2.41, "slab_gap_eV": 3.427, "highest_filled_state_shares": {"Si": 0.03, "O": 0.96, "Hf": 0.0, "W": 0.0, "Ho": 0.01}, "lowest_empty_state_shares": {"Si": 0.01, "O": 0.4, "Hf": 0.05, "W": 0.52, "Ho": 0.02}, "threshold_shift_V": 0.931, "largest_force_left_eV_per_angstrom": 0.086, "dopants": {"Ho": {"effective_coordination_number": 5.34, "oxygen_bond_angstrom": 2.255, "share_of_its_oxygens_on_Si": 0.35, "share_of_its_oxygens_on_Hf": 0.4}, "W": {"effective_coordination_number": 4.12, "oxygen_bond_angstrom": 1.815, "share_of_its_oxygens_on_Si": 0.18, "share_of_its_oxygens_on_Hf": 0.41}}, "Si_O_Si_bridges": 44, "oxygens_on_one_Si": 8, "O_O_bonds": 0}, "structure_from_the_learned_potentials": {"cell_angstrom": [10.5, 10.5, 30.0], "elements": "Si O Si O O O O O O Si O O Si O O O Si O O O Si O O O Si O O O O O Si O Si Si Si Si Si Si O O O O O Si Si O O O Si O O Si O Si Si O O Si O Si O O O O Si O O O O O Si O O Hf O O O O O O O O Hf Hf O Hf O O Hf O O O O O O O O O Hf Hf Hf Hf Hf Hf Hf O Hf O O O O O Hf Hf Hf Hf O O O Hf O O O Hf O O O Hf O O O O O Hf Hf O O O O Hf O Hf O O O W Ho W O O O O O O O O O O W O Ho Ho O W O O O Ho O O", "tags": "00101001100001000111111100000101000011100011011011010110011001000110111021122122111211212121211222121211122111121121221122221122221212211212122111111111111111111111111111", "positions_angstrom": [[4.132, 8.754, 5.922], [2.688, 8.373, 5.22], [9.09, 9.158, 13.475], [7.721, 10.191, 6.283], [6.188, 6.193, 11.93], [3.812, 10.216, 6.53], [1.936, 1.716, 6.04], [2.566, 2.578, 10.619], [6.255, 0.929, 12.572], [5.612, 3.394, 6.634], [0.353, 2.418, 8.13], [10.269, 0.332, 6.636], [8.254, 7.881, 8.457], [9.442, 2.825, 10.288], [8.756, 3.938, 7.892], [3.432, 5.638, 8.34], [9.342, 2.672, 8.724], [1.309, 0.275, 10.439], [3.826, 0.087, 10.335], [8.022, 1.487, 17.21], [4.081, 9.014, 10.647], [4.706, 4.441, 10.669], [8.28, 2.619, 12.576], [1.669, 6.195, 10.105], [0.407, 1.832, 6.592], [3.043, 1.366, 8.31], [9.001, 9.326, 8.44], [4.945, 4.82, 6.21], [0.233, 7.231, 5.542], [7.498, 9.204, 13.047], [9.237, 6.753, 5.98], [3.677, 7.982, 9.473], [8.638, 3.799, 6.266], [2.546, 6.866, 8.965], [3.883, 5.871, 6.785], [1.753, 7.31, 6.067], [6.045, 9.812, 12.6], [3.15, 9.174, 13.325], [6.503, 2.533, 10.553], [9.83, 2.774, 5.765], [2.514, 5.866, 5.89], [5.71, 3.415, 8.238], [5.93, 3.644, 12.856], [0.836, 0.15, 12.014], [7.04, 8.724, 6.064], [8.722, 5.753, 11.776], [9.379, 9.974, 14.816], [8.46, 1.379, 8.246], [5.95, 3.824, 9.754], [2.09, 10.411, 13.036], [4.424, 7.41, 6.81], [7.447, 6.154, 10.868], [5.634, 8.903, 5.26], [5.171, 4.931, 12.201], [9.724, 2.746, 11.875], [9.16, 6.843, 7.603], [8.917, 5.226, 5.552], [2.653, 1.142, 9.907], [7.89, 7.421, 9.965], [3.354, 1.25, 6.741], [6.888, 8.104, 7.586], [3.193, 8.43, 11.873], [7.098, 3.296, 5.969], [4.581, 2.198, 6.23], [8.854, 0.055, 7.396], [10.11, 9.585, 12.253], [0.317, 3.528, 18.921], [1.863, 7.658, 7.687], [7.075, 4.99, 9.81], [5.647, 9.099, 11.173], [6.729, 2.392, 12.162], [8.114, 7.74, 5.317], [9.234, 1.588, 24.726], [6.889, 1.454, 18.955], [8.174, 5.167, 20.993], [6.425, 1.586, 24.776], [9.235, 5.091, 24.723], [8.165, 8.627, 21.175], [1.495, 3.337, 22.964], [3.99, 8.587, 24.727], [3.625, 4.265, 16.31], [8.923, 7.673, 16.281], [1.57, 8.807, 19.271], [0.029, 10.335, 24.352], [8.184, 10.226, 19.088], [4.217, 3.134, 20.748], [3.985, 1.593, 24.722], [3.012, 5.12, 21.118], [7.862, 1.588, 23.253], [3.601, 8.097, 18.691], [4.026, 6.836, 22.767], [6.481, 8.381, 17.481], [9.24, 8.589, 24.726], [2.932, 3.164, 19.062], [0.784, 6.671, 19.124], [3.982, 5.091, 24.727], [6.424, 5.086, 24.777], [4.02, 3.344, 22.767], [7.319, 5.316, 19.068], [5.279, 6.837, 24.352], [6.866, 8.642, 19.561], [2.613, 5.089, 23.251], [9.446, 3.33, 20.654], [9.716, 6.847, 20.744], [4.2, 6.974, 20.526], [6.745, 3.338, 22.963], [0.032, 6.838, 24.348], [8.136, 1.564, 21.018], [2.733, 0.029, 19.132], [6.0, 6.764, 19.628], [5.626, 10.264, 19.02], [9.271, 3.336, 22.769], [1.36, 1.59, 18.982], [1.714, 4.902, 19.531], [7.862, 5.088, 23.252], [4.215, 10.411, 20.574], [9.274, 10.336, 22.768], [1.175, 5.088, 24.774], [5.556, 4.29, 19.836], [9.472, 10.387, 20.677], [1.174, 1.586, 24.78], [6.431, 8.589, 24.778], [6.748, 10.337, 22.96], [5.274, 3.338, 24.35], [0.23, 5.018, 20.986], [6.105, 5.05, 17.373], [6.75, 6.839, 22.966], [5.282, 10.336, 24.351], [1.498, 10.338, 22.964], [4.024, 10.334, 22.77], [0.194, 8.617, 20.81], [9.274, 6.839, 22.766], [5.446, 1.596, 20.64], [2.617, 8.589, 23.253], [2.611, 1.588, 23.253], [8.081, 3.308, 19.076], [2.902, 1.561, 21.174], [1.501, 6.839, 22.958], [0.806, 6.014, 16.261], [0.025, 3.336, 24.353], [5.331, 8.684, 20.959], [7.866, 8.588, 23.254], [1.181, 8.586, 24.776], [2.804, 8.48, 21.031], [0.059, 4.097, 12.217], [9.88, 5.759, 13.259], [2.787, 6.143, 14.866], [10.067, 6.833, 17.248], [9.417, 7.503, 13.635], [0.394, 1.582, 17.191], [9.035, 5.271, 17.68], [5.317, 2.515, 17.922], [0.239, 10.351, 19.048], [8.565, 7.17, 19.091], [4.184, 9.844, 16.41], [0.167, 1.682, 20.678], [2.609, 8.171, 14.427], [9.344, 4.812, 14.614], [4.696, 8.417, 17.18], [0.51, 8.486, 17.502], [9.373, 3.158, 17.091], [2.182, 4.559, 11.367], [4.738, 9.613, 13.57], [4.581, 4.19, 17.786], [3.537, 5.592, 18.705], [1.167, 5.937, 13.291], [4.398, 7.041, 16.117], [9.478, 10.222, 16.923], [0.182, 1.586, 12.397], [3.796, 5.258, 12.958]]}, "structure_after_r2SCAN": {"cell_angstrom": [10.5, 10.5, 30.0], "elements": "Si O Si O O O O O O Si O O Si O O O Si O O O Si O O O Si O O O O O Si O Si Si Si Si Si Si O O O O O Si Si O O O Si O O Si O Si Si O O Si O Si O O O O Si O O O O O Si O O Hf O O O O O O O O Hf Hf O Hf O O Hf O O O O O O O O O Hf Hf Hf Hf Hf Hf Hf O Hf O O O O O Hf Hf Hf Hf O O O Hf O O O Hf O O O Hf O O O O O Hf Hf O O O O Hf O Hf O O O W Ho W O O O O O O O O O O W O Ho Ho O W O O O Ho O O", "tags": "00101001100001000111111100000101000011100011011011010110011001000110111021122122111211212121211222121211122111121121221122221122221212211212122111111111111111111111111111", "positions_angstrom": [[4.132, 8.754, 5.922], [2.688, 8.373, 5.22], [9.116, 9.227, 13.324], [7.721, 10.191, 6.283], [6.261, 6.216, 11.925], [3.812, 10.216, 6.53], [1.936, 1.716, 6.04], [2.608, 2.598, 10.62], [6.358, 0.986, 12.492], [5.612, 3.394, 6.634], [0.353, 2.418, 8.13], [10.269, 0.332, 6.636], [8.254, 7.881, 8.457], [9.448, 2.885, 10.283], [8.756, 3.938, 7.892], [3.432, 5.638, 8.34], [9.342, 2.672, 8.724], [1.274, 0.362, 10.346], [3.796, 0.091, 10.348], [8.45, 2.016, 16.778], [4.082, 9.022, 10.632], [4.743, 4.479, 10.651], [8.324, 2.771, 12.602], [1.68, 6.19, 10.112], [0.407, 1.832, 6.592], [3.043, 1.366, 8.31], [9.001, 9.326, 8.44], [4.945, 4.82, 6.21], [0.233, 7.231, 5.542], [7.508, 9.244, 12.984], [9.237, 6.753, 5.98], [3.675, 7.976, 9.481], [8.638, 3.799, 6.266], [2.546, 6.866, 8.965], [3.883, 5.871, 6.785], [1.753, 7.31, 6.067], [6.077, 9.884, 12.507], [3.151, 9.341, 13.26], [6.592, 2.632, 10.544], [9.83, 2.774, 5.765], [2.514, 5.866, 5.89], [5.71, 3.415, 8.238], [5.928, 3.678, 12.854], [0.813, 0.229, 11.906], [7.04, 8.724, 6.064], [8.784, 5.693, 11.714], [9.476, 10.076, 14.624], [8.46, 1.379, 8.246], [5.988, 3.882, 9.722], [2.086, 10.539, 12.91], [4.424, 7.41, 6.81], [7.502, 6.175, 10.843], [5.634, 8.903, 5.26], [5.219, 4.978, 12.173], [9.756, 2.834, 11.856], [9.16, 6.843, 7.603], [8.917, 5.226, 5.552], [2.661, 1.174, 9.886], [7.939, 7.467, 9.989], [3.354, 1.25, 6.741], [6.888, 8.104, 7.586], [3.209, 8.458, 11.888], [7.098, 3.296, 5.969], [4.581, 2.198, 6.23], [8.854, 0.055, 7.396], [10.11, 9.639, 12.082], [0.755, 3.994, 18.506], [1.863, 7.658, 7.687], [7.08, 5.076, 9.74], [5.661, 9.123, 11.115], [6.79, 2.476, 12.148], [8.114, 7.74, 5.317], [9.692, 2.097, 24.314], [7.299, 1.953, 18.491], [8.616, 5.673, 20.6], [6.883, 2.095, 24.364], [9.692, 5.6, 24.312], [8.587, 9.141, 20.755], [1.953, 3.846, 22.552], [4.448, 9.096, 24.315], [3.992, 4.665, 15.934], [9.196, 7.739, 15.852], [1.971, 9.3, 18.864], [0.487, 10.844, 23.941], [8.622, 10.719, 18.635], [4.628, 3.622, 20.343], [4.443, 2.102, 24.31], [3.437, 5.623, 20.698], [8.32, 2.097, 22.841], [3.985, 8.543, 18.263], [4.484, 7.345, 22.355], [6.832, 8.765, 17.104], [9.698, 9.098, 24.315], [3.375, 3.643, 18.644], [1.293, 7.218, 18.846], [4.44, 5.6, 24.316], [6.882, 5.595, 24.365], [4.478, 3.853, 22.355], [7.696, 5.761, 18.721], [5.737, 7.346, 23.941], [7.28, 9.144, 19.14], [3.071, 5.598, 22.839], [9.884, 3.808, 20.233], [10.18, 7.343, 20.346], [4.608, 7.476, 20.114], [7.203, 3.847, 22.552], [0.49, 7.346, 23.936], [8.597, 2.046, 20.655], [3.158, 0.522, 18.718], [6.439, 7.243, 19.302], [6.07, 10.762, 18.624], [9.729, 3.845, 22.358], [1.78, 2.089, 18.527], [2.131, 5.394, 19.095], [8.32, 5.597, 22.841], [4.65, 10.915, 20.147], [9.732, 10.845, 22.357], [1.633, 5.597, 24.362], [5.966, 4.75, 19.408], [9.896, 10.891, 20.255], [1.632, 2.095, 24.368], [6.889, 9.098, 24.366], [7.206, 10.846, 22.549], [5.732, 3.847, 23.939], [0.665, 5.491, 20.567], [6.511, 5.534, 16.981], [7.208, 7.348, 22.554], [5.74, 10.845, 23.939], [1.956, 10.847, 22.553], [4.482, 10.843, 22.358], [0.624, 9.151, 20.421], [9.732, 7.348, 22.355], [5.876, 2.107, 20.213], [3.075, 9.098, 22.841], [3.069, 2.097, 22.842], [8.461, 3.742, 18.721], [3.341, 2.059, 20.77], [1.959, 7.348, 22.547], [1.182, 6.267, 16.178], [0.483, 3.845, 23.941], [5.744, 9.187, 20.538], [8.324, 9.097, 22.842], [1.639, 9.095, 24.364], [3.236, 9.0, 20.612], [0.166, 4.142, 12.209], [9.993, 5.835, 13.156], [2.954, 6.414, 14.686], [10.369, 7.258, 16.968], [9.468, 7.567, 13.412], [0.796, 2.083, 16.748], [9.442, 5.666, 17.544], [5.746, 2.973, 17.483], [0.668, 10.858, 18.612], [9.04, 7.708, 18.678], [4.555, 10.231, 16.049], [0.608, 2.168, 20.246], [2.592, 8.458, 14.453], [9.548, 4.953, 14.62], [5.06, 8.756, 16.726], [0.724, 8.929, 17.136], [9.792, 3.704, 16.638], [2.276, 4.573, 11.324], [4.742, 9.77, 13.446], [4.997, 4.646, 17.377], [3.974, 6.06, 18.276], [1.258, 6.09, 13.177], [4.75, 7.411, 15.62], [9.893, 10.814, 16.573], [0.154, 1.632, 12.374], [3.832, 5.348, 12.879]]}, "notes_on_the_results": {"known_limit": "Where our DFT code holds a lanthanide's 4f shell in the core, it uses pslibrary's PAW files with an added f projector. That projector was set by agreement with VASP, so a repeat in VASP isn't wholly independent. "}, "run_times": ["melt and quench of 2 cells with the learned potential PET-MAD, 64 runs (170 atoms): 2,266 to 6,085 s each on 4 vCPUs (AMD EPYC, Intel Xeon).", "r²SCAN relaxation in our DFT code, 127 runs (170 atoms): 151 to 2,371 s each on 16 vCPUs (AMD EPYC, Intel Xeon).", "HSE06 single point in our DFT code, 4 runs (170 atoms): 523 to 592 s each on 16 vCPUs (AMD EPYC)."]}